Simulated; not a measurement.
{"formula": "C17H19IN2O", "space_group": "P-1", "property": "refractive index and optical absorption", "method": {"name": "r²SCAN+rVV10 by independent particles, moved to HSE06's gap, without excitons, local fields, phonons or spin–orbit coupling", "program": "dft", "known_error": "In our tests on three crystals of molecules or rare-gas atoms the refractive index was 6 to 9% too high, partly because their relaxed cells are denser than the measured ones."}, "notes": ["Local fields, which are strong in a molecule or a molecular ion, would lower the index most along its bonds, and can halve the birefringence, though they hardly changed a carbonate's. If p, d or f levels of I form a band edge, spin–orbit coupling mixes them, which can brighten a weak or forbidden transition, though not one that parity forbids, and can shrink the spread between polarisations.", "The onsets rest on HSE06's gap, which is too narrow in such crystals, and leave out excitons, which lower a real edge and so take back much of that error, or reverse it. In our two tests, that gap lay 0.3 and 0.4 eV above the measured edge of absorption.", "Coordinates of k are in the reciprocal axes of the conventional cell.", "The remaining notes are on the crystal's structure and ground state.", "In a crystal of molecules, the gap in r²SCAN+rVV10 was typically 35 to 45% narrower than by G₀W₀ in our tests."], "structure": {"cell": {"a": 9.411, "b": 9.546, "c": 10.085, "alpha": 70.12, "beta": 68.41, "gamma": 67.83}, "sites": [["C", "2i", 0.0406, 0.3214, 0.4271], ["C", "2i", 0.0454, 0.1232, 0.2718], ["C", "2i", 0.059, 0.0087, 0.209], ["C", "2i", 0.075, 0.7098, 0.1378], ["C", "2i", 0.0701, 0.1638, 0.8247], ["C", "2i", 0.0701, 0.0476, 0.7577], ["C", "2i", 0.0832, 0.6275, 0.0419], ["C", "2i", 0.0956, 0.8153, 0.6263], ["C", "2i", 0.1999, 0.6549, 0.2041], ["C", "2i", 0.2107, -0.0108, 0.6553], ["C", "2i", 0.2056, 0.4956, 0.0156], ["C", "2i", 0.222, 0.8797, 0.5886], ["C", "2i", 0.2285, 0.5526, 0.5872], ["C", "2i", 0.3211, 0.5199, 0.1827], ["C", "2i", 0.3248, 0.4334, 0.0912], ["C", "2i", 0.4489, 0.7729, 0.8375], ["C", "2i", 0.4451, 0.2163, 0.9737], ["H", "2i", 0.0178, 0.3779, 0.5135], ["H", "2i", -0.0097, 0.671, 0.9869], ["H", "2i", 0.0855, 0.3956, 0.3213], ["H", "2i", 0.1312, 0.2103, 0.4443], ["H", "2i", 0.1451, 0.1697, 0.239], ["H", "2i", 0.1685, 0.9687, 0.1276], ["H", "2i", 0.1984, 0.7147, 0.2791], ["H", "2i", 0.1809, 0.4744, 0.6895], ["H", "2i", 0.2081, 0.4371, 0.9394], ["H", "2i", 0.2633, 0.4971, 0.4969], ["H", "2i", 0.309, 0.037, 0.6248], ["H", "2i", 0.3344, 0.5671, 0.5944], ["H", "2i", 0.3368, 0.1837, -0.0018], ["H", "2i", 0.3789, 0.8885, 0.8552], ["H", "2i", 0.3676, 0.7027, 0.8694], ["H", "2i", 0.4129, 0.4787, 0.2387], ["H", "2i", 0.4541, 0.8882, 0.025], ["H", "2i", 0.4643, 0.2904, 0.8625], ["H", "2i", 0.4909, 0.2158, 0.2799], ["O", "2i", 0.1963, 0.1557, 0.8437], ["N", "2i", 0.1073, 0.7022, 0.562], ["N", "2i", 0.4352, 0.2945, 0.0786], ["I", "2i", 0.4275, 0.833, 0.4122]], "relaxed_in": "r²SCAN+rVV10", "starting_structure": "a measured one from the Crystallography Open Database"}, "values": {"refractive_index_at_long_wavelengths": 1.89, "electronic_permittivity": 3.58, "refractive_index_at_589_nm": 2.02, "refractive_index_at_589_nm_by_polarisation": {"at 47° from c": 1.69, "at 13° from a": 1.95, "at 40° from b": 2.37}, "birefringence_at_long_wavelengths": 0.475, "birefringence_at_589_nm": 0.676, "abbe_number": 6.6, "onset_of_direct_absorption_at_1_per_μm_eV": 3.05, "onset_above_band_gap_eV": 0.06, "onset_of_direct_absorption_at_10_per_μm_eV": 3.1, "direct_absorption_at_589_nm_per_μm": 0, "efficiency_of_an_ideal_solar_cell_0.5_μm_thick_by_direct_absorption_percent": 3.9}, "ground_state": {"method": "r²SCAN+rVV10", "program": "dft", "energy_above_hull_meV_per_atom": 206, "magnetic_order": "none"}, "notes_on_the_results": {"notes": ["Every transition is moved up by 0.69 eV, which makes the least direct gap 3.02 eV, as in HSE06. The band gap in HSE06 is 2.99 eV, and without phonons nothing is absorbed between the two.", "The transition across r²SCAN+rVV10's least direct gap, at the zone-boundary point k = (0, 0, 0.5), is forbidden or nearly so: its Kane energy 2|p|²/m is under 0.01 eV. The first transition at that point whose mean Kane energy is 1 eV or more lies 0.29 eV higher. But absorption is strong just above that gap, so the transition across the least direct gap doesn't describe the edge.", "Some polarisation reaches 1 per μm at 3.04 eV, and at 4.00 eV all of them do, a spread of 0.97 eV. The first polarisation lies at 52° from a and the last at 28° from b, 66° apart. In between, the strongest absorption falls back to 0.00 per μm, at 3.86 eV.", "Up to 10 eV, the mean ε₂, smoothed by 0.1 eV, has 5 peaks, of which the lowest in energy and the most prominent are 6.5 at 3.3 eV, 1.8 at 4.6 eV, 2.7 at 6.2 eV and 2.0 at 7.9 eV.", "Sunlight (AM1.5G) offers 1.9 mA/cm² above the band gap of 2.99 eV, of which a film 500 nm thick on a mirror, with no reflection at its front, absorbs 1.6. With only the radiative loss of a perfect absorber with that gap, a film's efficiency would be 3.9%."]}, "run_times": {"this_property": ["HSE06 single point with band energies (80 atoms, 12 k-points, bands at 7 k-points): 66 s on 32 vCPUs (Intel Xeon).", "r²SCAN+rVV10 single point with independent-particle optics (80 atoms, 3×3×3 k-mesh, 307 bands, k·p interpolation between the k-points): 1.8 min on 16 vCPUs (Intel Xeon).", "r²SCAN+rVV10 single point with independent-particle optics (80 atoms, 3×3×3 k-mesh, 1 k-point for the optics, 102 empty bands): 61 s on 16 vCPUs (Intel Xeon).", "Together these used 81 vCPU-minutes."]}}